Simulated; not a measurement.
{"formula": "InSbS3", "space_group": "Pnma", "property": "Seebeck coefficient against doping and temperature", "of": {"carriers": "electrons"}, "method": {"name": "Boltzmann equation at a constant relaxation time, on HSE06's bands with spin–orbit coupling, as our own script fitted them to its levels and r²SCAN's", "program": "The DFT code and BoltzTraP2 26.3.1"}, "notes": ["BoltzTraP2 interpolated the bands from 347 k-points that symmetry leaves distinct, and misses further points near the edges by about 2 meV.", "Each mass is that of one parabolic band with as many electrons and the same conductivity or Seebeck coefficient.", "The values without an axis are for grains of all orientations side by side.", "While one sign of carrier conducts, the coefficient depends on how the relaxation time changes with energy, and not on its length. The second set of values has scattering in proportion to the density of states, which in doped crystals missed measurements by more, nearly always falling short, and sometimes had the wrong sign.", "The highest power factor is sought among the dopings of 10¹⁷ to 10²¹ per cm³ that give the coefficient the carriers' own sign, and leave the Fermi level within 0.5 eV of the gap.", "Doping only moves the Fermi level in the static crystal's bands, which is crude at 10²¹ per cm³. Phonon drag and polarons are left out, and whether the crystal can be so doped or so heated isn't calculated.", "The remaining notes are on the crystal's structure and ground state.", "The gap in r²SCAN+rVV10 is typically 20 to 30% too narrow, by our tests."], "caution": "Some of these results are doubtful; see the notes after them.", "values": {"net_doping_per_cm3": [1e+18, 1e+19, 1e+20, 1e+21], "seebeck_coefficient_microvolt_per_K": {"300 K": [-467, -271, -98, -20], "600 K": [-547, -350, -162, -47], "900 K": [-596, -398, -207, -74]}, "seebeck_coefficient_with_scattering_by_density_of_states_microvolt_per_K": {"300 K": [-433, -239, -73, 8], "600 K": [-510, -313, -127, 5], "900 K": [-553, -356, -164, -5]}, "seebeck_coefficient_by_axis_microvolt_per_K": {"a": {"300 K": [-501, -302, -114, -13], "600 K": [-568, -369, -172, -48], "900 K": [-604, -405, -207, -82]}, "b": {"300 K": [-467, -271, -98, -23], "600 K": [-548, -351, -164, -50], "900 K": [-600, -402, -211, -75]}, "c": {"300 K": [-453, -258, -87, 1], "600 K": [-528, -331, -142, -17], "900 K": [-571, -373, -180, -49]}}, "conductivity_over_relaxation_time_1e18_per_ohm_m_s": {"300 K": [0.061, 0.61, 6.0, 44], "600 K": [0.059, 0.59, 5.7, 43], "900 K": [0.056, 0.56, 5.4, 41]}, "conductivity_over_relaxation_time_by_axis_1e18_per_ohm_m_s": {"a": {"300 K": [0.015, 0.15, 1.9, 10], "600 K": [0.018, 0.18, 1.9, 11], "900 K": [0.018, 0.18, 1.8, 12]}, "b": {"300 K": [0.14, 1.4, 13, 110], "600 K": [0.13, 1.3, 13, 110], "900 K": [0.13, 1.3, 12, 100]}, "c": {"300 K": [0.033, 0.32, 2.8, 11], "600 K": [0.028, 0.28, 2.5, 11], "900 K": [0.024, 0.24, 2.2, 11]}}, "fermi_level_above_the_conduction_band_bottom_eV": {"300 K": [-0.08, -0.02, 0.08, 0.44], "600 K": [-0.21, -0.09, 0.06, 0.42], "900 K": [-0.36, -0.18, 0.03, 0.4]}, "conductivity_mass_in_electron_masses": {"300 K": [0.46, 0.46, 0.47, 0.65], "600 K": [0.48, 0.48, 0.49, 0.66], "900 K": [0.5, 0.51, 0.52, 0.68]}, "seebeck_mass_in_electron_masses": {"300 K": [0.82, 0.81, 0.75, 0.66], "600 K": [0.76, 0.76, 0.73, 0.79], "900 K": [0.74, 0.74, 0.73, 0.85]}, "highest_power_factor_over_relaxation_time_1e10_W_per_m_K2_s": {"300 K": 6.3, "600 K": 15, "900 K": 25}, "doping_at_that_power_factor_per_cm3": {"300 K": 5e+19, "600 K": 1e+20, "900 K": 2e+20}, "seebeck_coefficient_at_that_power_factor_microvolt_per_K": {"300 K": -146, "600 K": -153, "900 K": -149}, "gap_of_these_bands_eV": 2.1}, "structure": {"cell": {"a": 9.325, "b": 3.824, "c": 13.277}, "sites": [["In", "4c", 0.1526, 0.25, 0.0438], ["Sb", "4c", 0.0268, 0.25, 0.6505], ["S", "4c", 0.001, 0.25, 0.8833], ["S", "4c", 0.1587, 0.25, 0.484], ["S", "4c", 0.3094, 0.25, 0.2082]], "relaxed_in": "r²SCAN+rVV10", "starting_structure": "a calculated one from the Materials Project"}, "ground_state": {"method": "r²SCAN+rVV10", "program": "dft", "energy_above_hull_meV_per_atom": 0, "magnetic_order": "none"}, "notes_on_the_results": {"notes": ["The bands are r²SCAN's, corrected by a fit to HSE06's own levels at 36 k-points. Near the edges the fit misses a point that is left out of it by about 6 meV, on average.", "The bands have a gap of 2.10 eV, against a gap of 1.66 eV in r²SCAN with spin–orbit coupling.", "Within 0.3 eV of their bottom, the conduction bands have minima at Γ (one valley). Near the valence band's top the fit misses one of HSE06's own levels by 31 meV.", "The remaining notes are on the crystal's structure and ground state.", "Learned potentials relaxed some other structures of this formula and put them higher, and DFT didn't calculate them, so one may still be lower."], "on_the_method": {"known_error": "In our only tests with gaps over 1 eV in r²SCAN, on three oxides and TiCoSb, whose gaps reach 2.2 eV, it fell short of all 14 measured coefficients, typically by a third."}}, "run_times": {"this_property": ["r²SCAN single point, 2 runs (20 atoms): 11 s (20 k-points) and 27 s (84 k-points) on 4 vCPUs (AMD EPYC).", "r²SCAN single point with band energies, 2 runs (20 atoms, 20 k-points): 8 s (bands at 24 k-points) and 14 s (bands at 67 k-points) on 16 vCPUs (AMD EPYC).", "r²SCAN+SOC single point with band energies, 8 runs (20 atoms, 20 k-points): from 14 s (bands at 6 k-points) to 65 s (bands at 70 k-points) on 16 vCPUs (AMD EPYC), summing to 6.1 min.", "Gaussian-process model of a hybrid's correction to the bands, 3 runs: 2 to 3 s each on 4 vCPUs (AMD EPYC), summing to 8 s.", "HSE06+SOC single point with band energies, 4 runs (20 atoms, 10 k-points, light settings): from 1.9 min (bands at 6 k-points) to 2.7 min (bands at 9 k-points) on 32 vCPUs (AMD EPYC), summing to 9.1 min.", "BoltzTraP2, band interpolation and Boltzmann transport (20 atoms, 21 bands, 347 irreducible k-points): 4 s on 4 vCPUs (AMD EPYC).", "BoltzTraP2, band interpolation and search for valleys (20 atoms, 21 bands, 347 irreducible k-points): 3 s on 4 vCPUs (AMD EPYC).", "Together these used 6.6 vCPU-hours."]}}